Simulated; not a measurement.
{"formula": "CaYGa2", "space_group": "P4/mmm", "property": "Bader charges", "method": {"name": "r²SCAN, with Bader's analysis of the density", "program": "our DFT code", "known_error": "In our tests on over 100 crystals, our DFT code's and VASP's mean charges of an element differed by 0.01 e in the median, and by about 0.3 e at most, in perchlorates, where our DFT code's match a calculation with all the electrons."}, "notes": ["A Bader charge is not an oxidation state: in a salt it's usually smaller, and in an alloy it also counts how the atoms share the space.", "Our own script averages the atoms' charges, and gives any maximum of the density on a bond between two like atoms of a non-metal or metalloid to those atoms.", "Electrons between the atoms, as in an electride, count as an atom's unless the density has a maximum there."], "values": {"mean_charges_e": {"Ca": 1.3, "Y": 1.46, "Ga": -1.38}, "mean_basin_volumes_Å3": {"Ca": 14.6, "Y": 17.4, "Ga": 30.9}}, "structure": {"cell": {"a": 3.592, "c": 7.267}, "sites": [["Ca", "1a", 0, 0, 0], ["Y", "1b", 0, 0, 0.5], ["Ga", "2h", 0.5, 0.5, 0.2579]], "relaxed_in": "r²SCAN", "starting_structure": "a calculated one from the Alexandria database"}, "ground_state": {"method": "r²SCAN", "program": "our DFT code", "energy_above_hull_meV_per_atom": 84, "magnetic_order": "none"}, "run_times": {"this_property": ["Our DFT code, r²SCAN single point with Bader charges (4 atoms, 2,250 k-points): 21 s on 4 vCPUs (Intel Xeon)."]}}